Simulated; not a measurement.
{"formula": "Ba2InAl7", "space_group": "P-4m2", "property": "Bader charges", "method": {"name": "r²SCAN, with Bader's analysis of the density", "program": "our DFT code", "known_error": "In our tests on over 100 crystals, our DFT code's and VASP's mean charges of an element differed by 0.01 e in the median, and by about 0.3 e at most, in perchlorates, where our DFT code's match a calculation with all the electrons."}, "notes": ["Sites are numbered by element in the order of the structure's list, and are given only where an element's atoms differ by 0.05 e or more.", "A Bader charge is not an oxidation state: in a salt it's usually smaller, and in an alloy it also counts how the atoms share the space.", "Our own script averages the atoms' charges, and gives any maximum of the density on a bond between two like atoms of a non-metal or metalloid to those atoms.", "Electrons between the atoms, as in an electride, count as an atom's unless the density has a maximum there."], "structure": {"cell": {"a": 4.636, "c": 11.36}, "sites": [["Ba", "2g", 0, 0.5, 0.254], ["In", "1a", 0, 0, 0], ["Al", "1b", 0.5, 0.5, 0], ["Al", "1c", 0.5, 0.5, 0.5], ["Al", "1d", 0, 0, 0.5], ["Al", "2g", 0, 0.5, 0.6278], ["Al", "2g", 0, 0.5, 0.8636]], "relaxed_in": "r²SCAN", "starting_structure": "a calculated one from the Alexandria database"}, "values": {"mean_charges_e": {"Ba": 1.17, "In": -0.81, "Al": -0.22}, "charges_of_unlike_sites_e": {"Al1": -0.18, "Al2": -0.2, "Al3": -0.2, "Al4": -0.33, "Al5": -0.14}, "mean_basin_volumes_Å3": {"Ba": 27.1, "In": 29.7, "Al": 22.9}}, "ground_state": {"method": "r²SCAN", "program": "our DFT code", "energy_above_hull_meV_per_atom": 11, "magnetic_order": "none"}, "repeats": [{"of": "Bader's analysis", "report": ["The program critic2 divided VASP's r²SCAN density of our DFT code's structure among the atoms by Bader's method.", "Bader charges, in e, as each element's mean: Ba +1.16, In −0.85 and Al −0.21.", "Where an element's atoms differ, their charges by site are: Al1 −0.15, Al2 −0.17, Al3 −0.17, Al4 −0.34 and Al5 −0.15."]}], "run_times": {"this_property": ["Our DFT code, r²SCAN single point with Bader charges (10 atoms, 384 k-points): 21 s on 4 vCPUs (AMD EPYC)."]}}